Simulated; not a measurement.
{"formula": "LiCdScCl6", "space_group": "P-31c", "property": "effective masses", "method": {"name": "r²SCAN without spin–orbit coupling or phonons, as the bare bands' conductivity masses, averaged over each edge's carriers at 300 K", "program": "The DFT code and BoltzTraP2 26.3.1"}, "notes": ["A carrier's mass is the harmonic mean over directions.", "The distance to the next band is the least at one k-point, among the states within 0.1 eV of the edge.", "Values are capped at 50 mₑ. A heavier mass is only rough, and the interpolation's noise can make it far too light.", "The remaining notes are on the crystal's structure and ground state.", "The gap of a halide in r²SCAN is typically 25 to 35% too narrow, by our tests."], "caution": "Some of these results are doubtful; see the notes after them.", "values": {"electron_mass_mₑ": 7.6, "electron_masses_by_direction_mₑ": {"in the ab plane": 5.1, "along c": "over 50"}, "electron_density_of_states_mass_mₑ": 19, "effective_density_of_conduction_states_at_300_K_per_cm3": 2.1e+21, "conduction_bottom_at": "M", "distance_to_the_next_conduction_band_eV": 0.0, "hole_mass_mₑ": 5.1, "hole_masses_by_direction_mₑ": {"in the ab plane": 11, "along c": 2.4}, "hole_density_of_states_mass_mₑ": 7.6, "effective_density_of_valence_states_at_300_K_per_cm3": 5.2e+20, "valence_top_at": "Γ", "distance_to_the_next_valence_band_eV": 0.0}, "structure": {"cell": {"a": 6.456, "c": 11.679}, "sites": [["Li", "2b", 0, 0, 0], ["Cd", "2c", "1/3", "2/3", 0.25], ["Sc", "2d", "2/3", "1/3", 0.25], ["Cl", "12i", 0.0164, 0.35, 0.627]], "relaxed_in": "r²SCAN", "starting_structure": "a calculated one from the Alexandria database"}, "ground_state": {"method": "r²SCAN", "program": "dft", "energy_above_hull_meV_per_atom": 23, "magnetic_order": "none"}, "notes_on_the_results": {"notes": ["Electrons, whose edge lies at M: 5.14 mₑ in the ab plane and 320 along c, with a harmonic mean of 7.65. Their density-of-states mass, with all bands and valleys, is 19.4 mₑ. At the edge's own wavevector, the next band lies 0.01 eV higher. Among the states within 0.1 eV of the edge, that vertical distance falls to zero.", "HSE06 puts the conduction bottom at Γ, so the electrons' masses may differ from these."], "on_the_method": {"known_error": "We have no test on bands as narrow as its electrons' and holes', whose masses depend strongly on the functional, and whose real carriers often hop as small polarons."}}, "run_times": {"this_property": ["r²SCAN single point with band energies, 5 runs (18 atoms, 32 k-points): from 6 s (bands at 28 k-points) to 68 s (bands at 257 k-points) on 16 vCPUs, summing to 2.6 min.", "r²SCAN single point with band energies (18 atoms, 32 k-points, bands at 5 k-points): 16 s on 4 vCPUs (Intel Xeon).", "BoltzTraP2, band interpolation and Boltzmann transport (18 atoms, 16 bands, 428 irreducible k-points): 34 s on 4 vCPUs (AMD EPYC).", "Together these used 45 vCPU-minutes."]}}